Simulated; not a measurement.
{"material": "amorphous Sc₀.₉Al₀.₁O₁.₂₉N₀.₁₄ on 4H-SiC", "family": "amorphous insulators on GaN and silicon carbide", "design": {"channel": "4H-SiC", "host": "Sc", "guest": "Al", "share": 0.1, "nitrogen": 0.1}, "what": "band alignment of amorphous Sc₀.₉Al₀.₁O₁.₂₉N₀.₁₄ on 4H-SiC(0001)", "method": "The line-up is the mean of 10 stacks in r²SCAN, and the insulator's edges are the median of 6 vibrating cells in dielectric-dependent PBE0. All were quenched with the learned potential PET-MAD. The channel's edges are HSE06's, with spin–orbit coupling. The code is our DFT code, but for the channel's lattice and spin–orbit shift and the permittivity, which are VASP's. The interfaces are abrupt, with no interlayer. A stack has a gap if r²SCAN gives it over 0.3 eV at its one k-point. The others are averaged in, and the barriers are unsound if they are the majority. The optical permittivity is from r²SCAN in VASP.", "check_against_measurements": {"summary": "Barriers for holes were compared with 18 photoemission values from three groups, mostly of simple oxides on GaN. A change of insulator within one group's values was 0.63 eV off, against 1.03 eV for predicting no change, but among the metal oxides alone it was hardly better than predicting no change. Barriers for electrons failed the same check (1.6 eV off, no better than no change), and oxynitrides, the interface's own dipole and the other properties are unchecked.", "properties": {"barrier for holes": {"bar": "missed, with an error in a change of 0.63 eV, where 0.5 was allowed and predicting no change gives 1.03", "least_change_taken_as_resolved": "0.65 eV"}}, "failed": {"barrier for electrons": "an error in a change of 1.63 eV, against a bar of 0.50 and 1.60 for predicting no change"}}, "known_limit": "Against 12 measured cases on GaN and SiC, ten of this method's conduction edges were within about 0.8 eV, as often high as low. MgO's was about 3 eV too low, and that of an oxide of Al and Ti 1.5 eV too high. So a change in the barrier for electrons between insulators was no better than predicting none.", "caveats": ["By our own rule, a cell is partly crystallised if its cations' strongest Bragg peak is over half a perfect crystal's. Glassy ones have 0.15 to 0.4 of it, and some lie between.", "The hybrid's gaps of these glasses can miss those of real films by about 2 eV either way. Silica's is 9.9 eV against a measured 8.9 (Afanas'ev and Stesmans, 2000), and MgO's barriers on GaN are 2.3 eV for holes and 0.1 for electrons, against a measured 1.2 and 2.8 (Supardan and colleagues, 2019)."], "percent_of_stacks_with_a_gap": 100.0, "channel_gap_ev": 3.137, "values": {"electron_barrier_ev": 0.417, "hole_barrier_ev": 1.45, "insulator_gap_ev": 5.005}, "standard_errors_of_sampling": {"electron_barrier_ev": 0.104, "hole_barrier_ev": 0.144, "insulator_gap_ev": 0.142}, "partly_crystallised_but_counted_with_the_rest": {"stacks": "1 of 10", "cells_of_the_glass": "0 of 6"}, "definitions": "The barrier for holes is the channel's valence edge less the insulator's, and that for electrons is the insulator's conduction edge less the channel's. By our own rule, the glass's valence edge passes over one filled level for every 20 anions, which in oxides usually puts it 0.2 to 0.7 eV under the highest, and with nitrogen can put it further. Its conduction edge passes over up to as many empty levels that are spread over fewer than ten atoms.", "run_times": ["r²SCAN and HSE06 on the channel's crystal in our DFT code (8 atoms): 8 s on 16 vCPUs (Intel Xeon).", "melt, quench and vibrations of the glass with PET-MAD, 6 runs (107 atoms): 1,516 to 3,002 s each on 4 vCPUs (AMD EPYC, Intel Xeon).", "r²SCAN relaxation of the glass in our DFT code, 6 runs (107 atoms): 101 to 577 s each on 16 vCPUs (AMD EPYC, Intel Xeon).", "levels of the glass in our DFT code, once with HSE06 and twice with dielectric-dependent PBE0, 6 runs (107 atoms): 241 to 368 s each on 16 vCPUs (AMD EPYC).", "melt and quench of the insulator on the channel with PET-MAD, 10 runs (279 atoms): 813 to 1,765 s each on 16 vCPUs (AMD EPYC, Intel Xeon).", "r²SCAN relaxation of the stack in our DFT code, 10 runs (375 atoms): 163 to 303 s each on 16 vCPUs (AMD EPYC, Intel Xeon)."]}